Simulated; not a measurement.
{"formula": "Cu2Si", "space_group": "C2/m", "property": "plasma frequency and Fermi velocity", "method": {"name": "r²SCAN", "program": "The DFT code and BoltzTraP2 26.3.1", "known_error": "In our tests on 28 metals, its plasma frequencies missed the measured ones by 13% in the median and were mostly too high, most of all in the magnets Fe and FeSn, at 1.7 and 2.6 times the measured."}, "notes": ["BoltzTraP2 interpolated the bands from 2093 irreducible k-points. The sums over the Fermi surface are at 300 K, without spin–orbit coupling. The plasma frequency is Drude's, unscreened. All electrons are taken to have one mean free path λ, which isn't calculated. Correlations that make electrons heavier are left out."], "caution": "The crystal's structure or ground state is in some doubt; see the notes after the results.", "structure": {"cell": {"a": 9.803, "b": 2.551, "c": 6.426, "beta": 114.29}, "sites": [["Cu", "4i", 0.0581, 0, 0.3097], ["Cu", "4i", 0.36, 0, 0.9691], ["Si", "4i", 0.3374, 0, 0.3353]], "relaxed_in": "r²SCAN", "starting_structure": "a calculated one from the Alexandria database"}, "values": {"plasma_frequency_eV": 6.27, "rms_fermi_velocity_1e5_m_per_s": 8.4, "resistivity_times_mean_free_path_1e-16_ohm_m2": 11.2, "lowest_plasma_frequency_eV": 5.51, "highest_plasma_frequency_eV": 6.84, "resistivity_times_mean_free_path_along_best_axis_1e-16_ohm_m2": 10.2, "resistivity_times_mean_free_path_along_worst_axis_1e-16_ohm_m2": 14.0}, "ground_state": {"method": "r²SCAN", "program": "dft", "energy_above_hull_meV_per_atom": 117, "magnetic_order": "none"}, "notes_on_the_results": {"notes": ["The plasma frequency is 6.84 eV at 10° from a, 6.38 along b and 5.51 at 10° from the normal to the ab plane, with a root mean square of 6.27. On their own k-mesh, these sums have 0.26 states per eV and atom at the Fermi level.", "The resistivity times λ is 10.2 × 10⁻¹⁶ Ω m² at 8° from a, 10.3 along b and 14.0 at 8° from the normal to the ab plane, with a harmonic mean of 11.2.", "The remaining notes are on the crystal's structure and ground state.", "Another structure of this formula, one from Alexandria in space group P-62m, lies 20 meV per atom below the crystal."]}, "run_times": {"this_property": ["r²SCAN single point with band energies, 6 runs (6 atoms, 735 k-points): from 7 s (bands at 1,046 k-points) to 10 s (bands at 1,047 k-points) on 16 vCPUs, summing to 50 s.", "BoltzTraP2, band interpolation and Boltzmann transport, 3 runs (6 atoms, 3 bands): from 9 s (295 irreducible k-points) to 26 s (2,093 irreducible k-points) on 4 vCPUs (AMD EPYC), summing to 46 s.", "Together these used 16 vCPU-minutes."]}}